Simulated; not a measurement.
{"formula": "CuGaS2", "space_group": "I-42d", "property": "relaxed structure and ground state", "method": {"name": "AM05", "program": "VASP 6.6.1", "in_general": "The crystal is relaxed with density functional theory in VASP, a plane-wave PAW code, using AM05, a GGA functional, with spin. DFT starts from a learned potential's guess (PET-MAD or PET-OMat) where that lies near the starting structure, and from the starting structure too where the guess goes far. A few collinear magnetic orders are tried wherever a moment survives, and the relaxation keeps the starting symmetry unless such an order lowers it. All this is at 0 K, for perfectly ordered crystals, without zero-point energy, spin–orbit coupling, a Hubbard U or long-range dispersion forces. VASP gives the energies, forces and stresses, and our own optimiser moves the atoms and the cell, with the stress corrected for the finite cutoff."}, "structure": {"cell": {"a": 5.292, "c": 10.504}, "sites": [["Cu", "4a", 0, 0, 0], ["Ga", "4b", 0, 0, 0.5], ["S", "8d", 0.2462, 0.25, 0.125]], "relaxed_in": "AM05", "starting_structure": "a measured one from the Crystallography Open Database", "before_relaxation": {"space_group": "I-42d", "cell": {"a": 5.347, "c": 10.474}, "sites": [["Cu", "4a", 0, 0, 0], ["Ga", "4b", 0, 0, 0.5], ["S", "8d", 0.2538, 0.25, 0.125]]}}, "values": {"volume_Å3_per_atom": 18.38, "density_g_per_cm3": 4.46, "band_gap_eV": 0.87, "least_direct_gap_eV": 0.87, "magnetic_order": "none"}, "measured": ["Measured at an unlisted temperature: a = 5.347 Å and c = 10.474 Å (Abrahams and Bernstein, The Journal of Chemical Physics, 1973; COD 9009886). The relaxed volume is 1.8% smaller. In the measured cell, the relaxed fractional coordinates put every atom within 0.05 Å of its measured place."], "notes_on_the_results": {"notes": ["Relaxed CuGaS₂: space group I-42d, 8 atoms in the primitive cell, 18.38 Å³ per atom, 4.46 g/cm³", "Neighbours: Cu has 4 S at 2.27 Å [CuS₄ tetrahedron]. Ga has 4 S at 2.30 Å [GaS₄ tetrahedron]. S has 2 Cu at 2.27 Å and 2 Ga at 2.30 Å. The shortest Cu–Cu distance is 3.73 Å, Cu–Ga 3.73 Å and Ga–Ga 3.73 Å.", "Elemental S couldn't be calculated in AM05, so there is no formation energy.", "Magnetism: no moments survive from a start with parallel spins.", "Band gap (AM05): 0.87 eV, direct, at Γ."]}, "run_times": {"this_calculation": ["VASP, AM05 single point, 3 runs (8 atoms): from 19 s (32 k-points, spin-polarised, light settings) to 34 s (147 k-points) on 16 vCPUs, summing to 81 s.", "The learned potential PET-OMat, finite-difference Hessian to precondition DFT's relaxation (8 atoms): 11 s on 4 vCPUs (AMD EPYC).", "VASP, AM05 relaxation (8 atoms, 75 k-points, 3 steps): 36 s on 16 vCPUs (AMD EPYC).", "VASP, AM05 single point with band energies (8 atoms, 147 k-points, bands at 93 k-points): 50 s on 16 vCPUs (Intel Xeon).", "Together these used 45 vCPU-minutes."]}}